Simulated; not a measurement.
{"formula": "Sc8AuGa2", "space_group": "C2/m", "property": "Mössbauer parameters", "of": {"nucleus": "197Au"}, "method": {"name": "r²SCAN", "program": "dft", "known_error": "Those of linear gold(I) were 11 to 38% too small, and those of square-planar gold(III) up to 1.9 mm/s off, most of all where the measured one is near zero. These runs use the DFT code's usual PAW data, as the ground state did."}, "notes": ["The hyperfine field rests on the calculated magnetic order, leaves out its orbital and dipolar parts, which can be as large, and isn't given as a value. It has hardly been tested at this nucleus, and may be several times off.", "Spin–orbit coupling is left out, which can move the gradients at and beside Au. In our tests it moved some heavy elements' by next to nothing, and Bi's in Bi₂Se₃ by over half.", "The gradients are those of the magnetic state, whose order, uneven filling of the orbitals or slight distortion can give a site a gradient or an asymmetry that the structure's symmetry forbids.", "The line was fitted to shifts from −1.47 to +2.45 mm/s, so one outside that range may be further off."], "caution": "The crystal's structure or ground state is in some doubt; see the notes after the results.", "values": {"sites": {"Au": {"isomer_shift_mm_per_s": null, "quadrupole_splitting_mm_per_s": -0.55, "Vzz_1e21_V_per_m2": -5.02, "asymmetry": 0.39, "Vzz_axis": "towards a neighbouring Sc", "contact_hyperfine_field_T": null}}}, "structure": {"cell": {"a": 17.231, "b": 4.607, "c": 6.292, "beta": 104.27}, "sites": [["Sc", "4i", 0.0933, 0, 0.4681], ["Sc", "4i", 0.16, 0, 0.9784], ["Sc", "4i", 0.2893, 0, 0.6822], ["Sc", "4i", 0.4762, 0, 0.2305], ["Au", "2a", 0, 0, 0], ["Ga", "4i", 0.3161, 0, 0.2613]], "relaxed_in": "r²SCAN", "starting_structure": "a calculated one from the Alexandria database"}, "ground_state": {"method": "r²SCAN", "program": "dft", "energy_above_hull_meV_per_atom": 96, "magnetic_order": "antiferromagnetic"}, "notes_on_the_results": {"notes": ["The parameters are for atoms at rest. Velocities are for the γ ray of 77.3 keV. The splitting has the sign of eQVzz, for the ground level's tabulated quadrupole moment Q of +547 mb (Stone, IAEA, INDC(NDS)-0833, 2021).", "At Au the isomer shift comes out as +7.20 mm/s.", "At Au the calculation gives a contact hyperfine field of zero.", "By Löwdin's projections in the DFT code, Au's d orbitals hold 9.55 electrons, and dxy + dx²−y² − (dxz + dyz)/2 − dz² is −0.02, with z along the axis of Vzz. These counts move charge from anions to cations, so they compare only between sites with like neighbours, and to about 0.03 electron. A positive imbalance makes Vzz more positive, but uneven p orbitals, which aren't counted, often outweigh it.", "The isomer shift is against a source in Pt, from the density at the nucleus by a straight line that is fitted to the measured shifts of 12 sites. It misses those by nearly a fifth of their range, so the shift isn't given as a value.", "The remaining notes are on the crystal's structure and ground state.", "DFT often gives a metal weak moments that the real one lacks, so this one's may not be real."]}, "run_times": {"this_property": ["r²SCAN single point with electric field gradients (22 atoms, 384 k-points, spin-polarised): 6.5 min on 16 vCPUs (Intel Xeon).", "r²SCAN single point with electric field gradients on a coarser k-mesh as a check (22 atoms, 192 k-points, spin-polarised): 6.7 min on 16 vCPUs (Intel Xeon).", "r²SCAN single point (22 atoms, 192 k-points, spin-polarised): 4.4 min on 16 vCPUs (AMD EPYC).", "Together these used 4.7 vCPU-hours."]}}